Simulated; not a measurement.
{"formula": "ZrPd7Ga2", "space_group": "I4/mmm", "property": "electric field gradients and quadrupole couplings", "method": {"name": "r²SCAN", "program": "our DFT code", "known_error": "In our tests on 74 crystals, 83 quadrupole couplings of various elements lay typically 10% from the measured ones, and within 25% four times in five, though small ones can be far off."}, "notes": ["The gradients are for atoms at rest. Vzz is the tensor's principal value of largest size. A coupling is the size of eQVzz/h, for the isotope's tabulated quadrupole moment Q (Stone, IAEA, INDC(NDS)-0833, 2021). A site's number counts its element's sites in the structure's order."], "caution": "Some of these results are doubtful; see the notes after them.", "values": {"sites": {"Zr": {"Vzz_1e21_V_per_m2": -1.35, "asymmetry": 0.0, "isotope": "91Zr", "quadrupole_coupling_size_MHz": 5.75, "highest_NQR_line_MHz": 1.72}, "Pd1": {"Vzz_1e21_V_per_m2": -10.9, "asymmetry": 0.0, "isotope": "105Pd", "quadrupole_coupling_size_MHz": 175, "highest_NQR_line_MHz": 52.4}, "Pd2": {"Vzz_1e21_V_per_m2": 2.25, "asymmetry": 0.0, "isotope": "105Pd", "quadrupole_coupling_size_MHz": 35.9, "highest_NQR_line_MHz": 10.8}, "Pd3": {"Vzz_1e21_V_per_m2": -5.67, "asymmetry": 0.0, "isotope": "105Pd", "quadrupole_coupling_size_MHz": 90.5, "highest_NQR_line_MHz": 27.2}, "Ga": {"Vzz_1e21_V_per_m2": -0.98, "asymmetry": 0.0, "Vzz_axis": "along c", "isotope": "69Ga", "quadrupole_coupling_size_MHz": 4.05, "highest_NQR_line_MHz": 2.02}}}, "structure": {"cell": {"a": 4.041, "c": 19.812}, "sites": [["Zr", "2a", 0, 0, 0], ["Pd", "2b", 0, 0, 0.5], ["Pd", "4d", 0, 0.5, 0.25], ["Pd", "8g", 0, 0.5, 0.099], ["Ga", "4e", 0, 0, 0.3248]], "relaxed_in": "r²SCAN", "starting_structure": "a calculated one from the Alexandria database"}, "ground_state": {"method": "r²SCAN", "program": "our DFT code", "energy_above_hull_meV_per_atom": 52, "magnetic_order": "none"}, "notes_on_the_results": {"notes": ["By Löwdin's projections, Ga's p orbital along the axis of Vzz holds 0.78 electrons, and the two across it 0.73 each on average. These counts move charge from anions to cations, so they compare only between sites with like neighbours, and to about 0.03 electron. In our tests an imbalance of under 0.2 electron followed the gradient poorly.", "The gradient at Pd1, Pd2 and Pd3 is what is left of large parts that cancel. In our repeats of gradients over 0.3 × 10²¹ V/m² that passed our other checks, our DFT code's and VASP's sizes differed by over a quarter at 3 of 36 sites of Pd and 12 of 55 of Pt.", "At Zr, Pd1, Pd2 and Pd3, a coarser mesh of k-points may change the gradient by up to a quarter, or by 0.04 × 10²¹ V/m² where it is small."]}, "run_times": {"this_property": ["Our DFT code, r²SCAN single point with electric field gradients (10 atoms, 2,352 k-points): 22 s on 16 vCPUs (Intel Xeon).", "Our DFT code, r²SCAN single point with electric field gradients (10 atoms, 1,152 k-points): 50 s on 4 vCPUs (Intel Xeon).", "Our DFT code, r²SCAN single point (10 atoms, 576 k-points): 19 s on 4 vCPUs (AMD EPYC).", "Together these used 10 vCPU-minutes."]}}